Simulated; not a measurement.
{"formula": "Si", "space_group": "Ia-3", "property": "lattice thermal conductivity", "of": {"temperature_K": 300}, "method": {"name": "the phonons' Boltzmann equation with three-phonon, four-phonon and isotope scattering but none by electrons, and wave-like tunnelling between branches, on forces from r²SCAN", "program": "The DFT code, phono3py 4.13 and FourPhonon 1.3, with our own scripts for the force constants and the isotopes' scattering", "known_error": "In our test of r²SCAN near 300 K on 44 crystals that are bonded in three dimensions, it lay typically 13% above single crystals' measured values and 50% above polycrystals', and one in ten was off by a factor of 2. None of those was a metal or a magnet, or held hydrogen. Our tests used an earlier version of our scripts."}, "notes": ["The conductivity is a mean over directions, for the perfect lattice as it is at 0 K, whether or not that survives to this temperature.", "The force constants were fitted to the forces in 78 randomly displaced supercells.", "In r²SCAN the crystal has no gap, or one of under 0.1 eV. Heat that electrons carry, which is most of a good metal's, is left out, and so is their scattering of phonons. In our test, InAs, InSb and black phosphorus, whose calculated gaps are under 0.1 eV, came within 13% of their measured conductivities. Cu, TiC and θ-TaN came within 15% of the lattice's part in published calculations that have that scattering, but W was 4 times as high. Al was about 2 to 3.5 times as high as published even without it. TiN, HfN, TaC and NbC, which were checked for their high values, were 4 to 9 times as high as published lattice parts.", "The strongest bonds set the cubic forces' share, which says little of a loosely held atom.", "The carriers' medians are weighted by the heat that each mode carries, and that of the free path needn't be the product of the other two. These medians follow whichever modes still carry the heat, so more scattering can raise them.", "Branches are counted from the lowest at each wavevector.", "The phonons' mesh has 1,331 wavevectors, and a listed mode's share of the heat is that of all its equivalent wavevectors together. The modes nearest Γ also stand for the longer waves that the mesh misses, so their shares, and those of the lowest frequencies, depend on the mesh.", "Tunnelling between branches is in the conductivity, and is left out of the shares of the heat and of the medians.", "The grains' walls are taken to scatter every phonon.", "The heat capacity and the diffusivity too are the vibrations' alone.", "The supercells' electrons are smeared by 0.2 eV, which weakens any anomaly that comes from the Fermi surface.", "Wavevectors q are in the reciprocal axes of the conventional cell."], "caution": "The crystal's structure or ground state is in some doubt; see the notes after the results.", "structure": {"cell": {"a": 6.647}, "sites": [["Si", "16c", 0.1007, 0.1007, 0.1007]], "relaxed_in": "r²SCAN", "starting_structure": "a calculated one from the Materials Project"}, "values": {"conductivity_W_per_m_K": 35, "isotopically_pure_conductivity_W_per_m_K": 37, "conductivity_in_100_nm_grains_W_per_m_K": 14, "frequency_below_which_heat_is_carried_in_100_nm_grains_cm-1": {"50%": 139, "90%": 321}, "percent_of_heat_by_the_lowest_three_branches_in_100_nm_grains": 50, "lattice_thermal_diffusivity_mm2_per_s": 19, "isochoric_heat_capacity_MJ_per_m3_K": 1.84, "heat_carriers": {"median_free_path_nm": 200, "median_speed_km_per_s": 4.2, "median_lifetime_ps": 47, "percent_of_heat_capacity_that_carries_half_the_heat": 1.1}, "frequency_below_which_heat_is_carried_cm-1": {"50%": 90, "90%": 221}, "percent_of_heat_by_frequency_cm-1": {"0 to 50": 19, "50 to 100": 40, "100 to 150": 20, "150 to 200": 8, "200 to 250": 7, "250 to 300": 1, "300 to 350": 2, "over 350": 4}, "percent_of_heat_by_branch": {"1": 20, "2": 36, "3": 18, "4": 3, "5": 3, "6": 2, "7 to 24": 17}, "modes_that_carry_the_most_heat": [{"branch": 2, "at": "q = (1/11, 1/11, 0)", "equivalent_wavevectors": 12, "frequency_cm-1": 34, "speed_km_per_s": 5.1, "lifetime_ps": 380, "percent_of_heat": 12.5}, {"branch": 3, "at": "q = (1/11, 1/11, 0)", "equivalent_wavevectors": 12, "frequency_cm-1": 54, "speed_km_per_s": 8.2, "lifetime_ps": 70, "percent_of_heat": 6.0}, {"branch": 1, "at": "q = (1/11, 1/11, 0)", "equivalent_wavevectors": 12, "frequency_cm-1": 33, "speed_km_per_s": 5.0, "lifetime_ps": 140, "percent_of_heat": 4.6}, {"branch": 3, "at": "q = (2/11, 1/11, 1/11)", "equivalent_wavevectors": 24, "frequency_cm-1": 91, "speed_km_per_s": 7.4, "lifetime_ps": 42, "percent_of_heat": 4.3}, {"branch": 2, "at": "q = (2/11, 1/11, 1/11)", "equivalent_wavevectors": 24, "frequency_cm-1": 57, "speed_km_per_s": 4.7, "lifetime_ps": 93, "percent_of_heat": 4.0}, {"branch": 1, "at": "q = (2/11, 1/11, 1/11)", "equivalent_wavevectors": 24, "frequency_cm-1": 55, "speed_km_per_s": 4.4, "lifetime_ps": 84, "percent_of_heat": 3.1}, {"branch": 2, "at": "q = (2/11, 2/11, 0)", "equivalent_wavevectors": 12, "frequency_cm-1": 64, "speed_km_per_s": 4.5, "lifetime_ps": 120, "percent_of_heat": 2.2}, {"branch": 3, "at": "q = (2/11, 0, 0)", "equivalent_wavevectors": 6, "frequency_cm-1": 76, "speed_km_per_s": 7.9, "lifetime_ps": 63, "percent_of_heat": 2.1}], "heat_capacity_weighted_anharmonic_linewidth_percent_of_frequency": 0.42, "cubic_forces_at_classical_thermal_displacements_percent_of_harmonic": 17, "four_phonon_percent_of_heat_carrying_phonons_scattering": 6, "tunnelling_percent_of_conductivity": 1}, "measured": ["Measured: thermal conductivity 20 W/(m K) (polycrystal, 300 K, measured total)."], "ground_state": {"method": "r²SCAN", "program": "dft", "energy_above_hull_meV_per_atom": 186, "magnetic_order": "none"}, "notes_on_the_results": {"notes": ["The isotopes' scattering is by Tamura's formula, with each atom's density of modes from our own sum over 41,666 wavevectors, in place of phono3py's widths. The Boltzmann equation's time includes two further solutions that were made as checks.", "The conductivity would be 6% higher without four-phonon scattering, and 1% lower in the relaxation-time approximation.", "Our own correction for the longest sound waves, which phono3py's mesh samples poorly, gives 13% of the conductivity.", "By the fitted force constants, the lowest optical mode at Γ is 173 cm⁻¹; and the lowest mode of the waves that double the cell, at H, is 93 cm⁻¹.", "A separate calculation of its harmonic spectrum, by frozen waves, found no imaginary mode at its own wavevectors.", "The remaining notes are on the crystal's structure and ground state.", "Another structure of this formula, a measured one (COD 4104917) in space group Fd-3m, lies 186 meV per atom below the crystal.", "The ground state's bands, in r²SCAN, touch or overlap only slightly, and that functional can close a real gap."]}, "run_times": {"this_property": ["Drawing of randomly displaced supercells: 1 s on 4 vCPUs (AMD EPYC).", "r²SCAN single point, 82 runs: from 5 s (24 atoms, 45 k-points) to 23 s (40 atoms, 72 k-points) on 16 vCPUs (AMD EPYC), summing to 15 min.", "phono3py and FourPhonon, phonon Boltzmann transport with three-phonon scattering and randomly sampled four-phonon processes, after a fit of force constants to given forces (8 atoms, 1,331 three-phonon q-points): 3.5 min on 16 vCPUs (AMD EPYC).", "Together these used 5.0 vCPU-hours."]}}